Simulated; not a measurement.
{"formula": "Cs4LaAc3Se8", "space_group": "R-3m", "property": "relaxed structure and formation energy", "method": {"name": "r²SCAN+rVV10", "program": "dft", "known_error": "On compounds with a large volume per atom in our tests, it missed measured formation enthalpies by 0.06 eV per atom and volumes by 1.7% on average."}, "notes": ["A learned potential took the relaxation's first steps, and DFT finished it. No distortion of lower symmetry was looked for, except any that an order of spins or orbitals brings, so the crystal may be unstable against one.", "The values with spin–orbit coupling rest on a further run, with no atom moved. All the others leave it out.", "The hull is built from a list of measured and predicted phases of these elements, in the same method. Most of those were relaxed by a learned potential and then loosely by DFT, which in a few left the potential's cell as it was.", "A label such as Cs1 counts that element's sites, in the structure's order.", "The formation energy is relative to bcc Cs, double hcp La, fcc Ac and trigonal Se.", "Our list of phases has no other structure of this formula, so none was compared.", "Actinium has no stable isotope, so this crystal is radioactive.", "The gap in r²SCAN+rVV10 is typically 20 to 30% too narrow, by our tests.", "With spin–orbit coupling a gap in r²SCAN+rVV10 is usually too narrow, so it needn't be nearer the real one than the gap without."], "caution": "Some of these results are doubtful; see the notes after them.", "structure": {"cell": {"a": 9.124, "c": 25.027}, "sites": [["Cs", "3a", 0, 0, 0], ["Cs", "9e", 0.5, 0, 0], ["La", "3b", 0, 0, 0.5], ["Ac", "9d", 0.5, 0, 0.5], ["Se", "6c", 0, 0, 0.2334], ["Se", "18h", 0.1633, 0.8367, 0.5655]], "relaxed_in": "r²SCAN+rVV10", "before_relaxation": {"source": "a calculated one from the Alexandria database", "space_group": "R-3m", "cell": {"a": 9.216, "c": 25.261}, "sites": [["Cs", "3a", 0, 0, 0], ["Cs", "9e", 0.5, 0, 0], ["La", "3b", 0, 0, 0.5], ["Ac", "9d", 0.5, 0, 0.5], ["Se", "6c", 0, 0, 0.2325], ["Se", "18h", 0.1634, 0.8366, 0.5646]]}}, "values": {"formation_energy_eV_per_atom": -2.099, "energy_above_hull_meV_per_atom": 2, "cohesive_energy_eV_per_atom": 4.63, "band_gap_eV": 2.62, "density_g_per_cm3": 5.48, "volume_Å3_per_atom": 37.59, "magnetic_order": "none", "formation_energy_with_spin_orbit_eV_per_atom": -2.097, "band_gap_with_spin_orbit_eV": 2.47, "dimensions_of_bonding": 3, "is_polar": false, "nearest_neighbours_Å": {"La–Se": 3.06, "Ac–Se": 3.12, "Cs–Se": 3.63}, "neighbours": {"Cs1": "6 Se at 3.69 Å [CsSe₆ octahedron, angles 78 to 102°]", "Cs2": "6 Se at 3.63 Å [CsSe₆ octahedron, angles 76 to 104°]", "La": "6 Se at 3.06 Å [LaSe₆ octahedron, angles 86 to 94°]", "Ac": "6 Se (2 at 3.12 and 4 at 3.13 Å) [AcSe₆ octahedron, angles 84 to 96°]", "Se1": "3 Ac at 3.12 Å and 3 Cs at 3.63 Å", "Se2": "1 La at 3.06 Å, 2 Ac at 3.13 Å and 3 Cs (2 at 3.63 and 1 at 3.69 Å)"}, "lowest_mixture_of_other_formulas": [{"formula": "CsAcSe2", "space_group": "R-3m", "share_of_atoms": 0.75, "formation_energy_eV_per_atom": -2.103, "structure_is_from": "Alexandria"}, {"formula": "CsLaSe2", "space_group": "R-3m", "share_of_atoms": 0.25, "formation_energy_eV_per_atom": -2.095, "structure_is_by_analogy": true}], "energy_above_that_mixture_meV_per_atom": 2}, "notes_on_the_results": {"notes": ["Through its 6 Se, La shares edges with 6 Ac. Through its 6 Se, Ac shares edges with 2 La and 4 Ac. That count leaves out Cs.", "No moments survive from a start with parallel spins.", "Whether the band gap is direct is left open, since the calculated cell is nearly 4 copies of a smaller one, whose bands it folds together."]}, "run_times": {"relaxation_and_ground_state": ["The learned potential PET-MAD, first guess at the structure, which DFT may not use (16 atoms): 16 s on 4 vCPUs (AMD EPYC).", "r²SCAN+rVV10 single point, 2 runs (16 atoms, 16 k-points): 46 s and 4.5 min (spin-polarised) on 4 vCPUs (Intel Xeon).", "r²SCAN+rVV10 relaxation, 2 runs (16 atoms): 59 s (4×4×4 k-mesh, 2 steps) and 1.8 min (16 k-points, 8 steps) on 16 vCPUs (Intel Xeon).", "r²SCAN+rVV10 single point with band energies (16 atoms, 16 k-points, bands at 26 k-points): 28 s on 16 vCPUs (Intel Xeon).", "r²SCAN+rVV10 single point with band energies (16 atoms, 16 k-points, bands at 3 k-points): 66 s on 4 vCPUs (Intel Xeon).", "r²SCAN+rVV10+SOC single point with band energies, 2 runs (16 atoms, 16 k-points): 2.8 min (bands at 6 k-points) and 14 min (with a search for the band edges over many further k-points) on 16 vCPUs (Intel Xeon).", "Together these used 5.7 vCPU-hours."]}}